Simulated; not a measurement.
{"formula": "CsRbAu2O2", "space_group": "Amm2", "property": "relaxed structure and formation energy", "method": {"name": "r²SCAN+rVV10", "program": "dft"}, "notes": ["The values with spin–orbit coupling rest on a further run, with no atom moved. All the others leave it out.", "The hull is built from a list of measured and predicted phases of these elements, in the same method. Most of those were relaxed by a learned potential and then loosely by DFT, which in a few left the potential's cell as it was.", "In our tests the cohesive energies of 22 transition metals missed by 0.4 eV per atom on average, and a compound carries its elements' errors in proportion.", "A label such as O1 counts that element's sites, in the structure's order.", "The formation energy is relative to bcc Cs, bcc Rb, fcc Au and O₂ molecules.", "Our list of phases has no other structure of this formula, so none was compared.", "In our tests on compounds of Rh, Ir, Pd, Pt or Au with oxygen or a halogen, the gap in r²SCAN+rVV10 was typically 30 to 50% narrower than HSE06's, which may itself be too wide."], "caution": "Some of these results are doubtful; see the notes after them.", "values": {"formation_energy_eV_per_atom": -0.869, "energy_above_hull_meV_per_atom": 72, "cohesive_energy_eV_per_atom": 3.36, "band_gap_eV": 1.58, "gap_is_direct": false, "least_direct_gap_eV": 1.63, "density_g_per_cm3": 6.36, "volume_Å3_per_atom": 28.04, "magnetic_order": "none", "formation_energy_with_spin_orbit_eV_per_atom": -0.864, "band_gap_with_spin_orbit_eV": 1.53, "least_direct_gap_with_spin_orbit_eV": 1.58, "dimensions_of_bonding": 3, "is_polar": true, "nearest_neighbours_Å": {"Au–O": 2.02, "Cs–O": 2.89, "Rb–O": 2.89}, "neighbours": {"Cs": "4 O (2 at 2.89 and 2 at 3.40 Å, the nearest two 160° apart) [CsO₄, with angles of 95, 117 and 160°]", "Rb": "4 O (2 at 2.89 and 2 at 3.39 Å, the nearest two 160° apart) [RbO₄, with angles of 95, 117 and 160°]", "Au": "2 O at 2.02 Å (180° apart) and 2 Au at 2.88 and 2.90 Å", "O1": "2 Au at 2.02 Å (92° apart), 2 Cs at 2.89 Å and 2 Rb at 3.39 Å", "O2": "2 Au at 2.02 Å (91° apart), 2 Rb at 2.89 Å and 2 Cs at 3.40 Å"}, "shortest_distances_of_other_pairs_Å": {"Rb–Au": 3.49, "Cs–Au": 3.52}, "lowest_mixture_of_other_formulas": [{"formula": "CsAuO", "space_group": "I4/mmm", "share_of_atoms": 0.5, "formation_energy_eV_per_atom": -0.954, "structure_is_from": "the Materials Project"}, {"formula": "RbAuO", "space_group": "I4/mmm", "share_of_atoms": 0.5, "formation_energy_eV_per_atom": -0.928, "structure_is_from": "the Materials Project"}], "energy_above_that_mixture_meV_per_atom": 72}, "structure": {"cell": {"a": 5.777, "b": 5.691, "c": 10.234}, "sites": [["Cs", "2a", 0, 0, 0], ["Rb", "2b", 0.5, 0, 0.3756], ["Au", "4c", 0.2509, 0, 0.6865], ["O", "2a", 0, 0, 0.5489], ["O", "2b", 0.5, 0, 0.8253]], "relaxed_in": "r²SCAN+rVV10", "before_relaxation": {"source": "a calculated one from the Open Quantum Materials Database", "space_group": "Amm2", "cell": {"a": 6.063, "b": 5.937, "c": 9.43}, "sites": [["Cs", "2a", 0, 0, 0], ["Rb", "2b", 0.5, 0, 0.3316], ["Au", "4c", 0.2512, 0, 0.6627], ["O", "2a", 0, 0, 0.5173], ["O", "2b", 0.5, 0, 0.8095]]}}, "notes_on_the_results": {"notes": ["DFT reaches this structure both by itself and after a learned potential has taken the relaxation's first steps. No distortion of lower symmetry was looked for, except any that an order of spins or orbitals brings, so the crystal may be unstable against one.", "The crystal's relaxation moved far from the starting structure.", "No moments survive from a start with parallel spins.", "The band gap is indirect, from Γ to a point near k = (0, 0.4, 0). The least direct gap lies at a point near k = (0, 0.38, 0). Here k is in the reciprocal axes of the conventional cell."], "on_the_method": {"known_error": "On compounds with a large volume per atom in our tests, it missed measured formation enthalpies by 0.06 eV per atom and volumes by 1.7% on average. Its competing phases and elements may have used any of our builds. Put on one zero, their energies agreed within 0.13 meV per atom in nine of ten, but about one magnetic run in fifty ended in another state."}}, "run_times": {"relaxation_and_ground_state": ["The learned potential PET-MAD, first guess at the structure, which DFT may not use (6 atoms): 12 s on 4 vCPUs (Intel Xeon).", "r²SCAN+rVV10 single point, 4 runs (6 atoms): from 4 s (36 k-points) to 23 s (240 k-points) on 4 vCPUs, summing to 62 s.", "r²SCAN+rVV10 relaxation, 3 runs (6 atoms): from 9 s (48 k-points, 6 steps) to 14 s (36 k-points, 2 steps) on 4 vCPUs, summing to 37 s.", "r²SCAN+rVV10 single point with band energies, 2 runs (6 atoms, 72 k-points): 9 s (bands at 76 k-points) and 16 s (bands at 12 k-points) on 4 vCPUs.", "r²SCAN+rVV10+SOC single point with band energies (6 atoms, 36 k-points, bands at 12 k-points): 10 s on 4 vCPUs (AMD EPYC).", "Together these used 9.7 vCPU-minutes."]}}